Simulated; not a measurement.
{"series": "A molecule breaks one of a surface atom's bonds (the proton's relay: none; the surface: Ge(100)-(2×1), with one I on each dimer atom; the site: 1; the bond: to *Ge (a back bond); the atom's end groups: I; the atom's bonds to the solid: 3)", "what_changes": "the etchant", "about": "These values are gathered from the members' own records, and the series may have further members that aren't given here. A pair of members is compared in the methods that have both. The methods disagree on it if two put it in opposite orders, each by more than any stated margin, and it's otherwise too close to tell if one is within that margin. Signs are counted likewise. A percentage is null where the mean size is within the margin. Agreement between methods doesn't show that they're right.", "quantities": [{"quantity": "the adsorption energy, in eV", "methods_and_checks": ["Plane-wave PAW DFT on slabs in VASP 6.6.1, with no zero-point terms. A learned potential proposed the structures, r²SCAN+rVV10 converged them, and any other method is a single point on those. Where 17 saddles from the same search were set against experiments, mostly for small molecules on silicon and metals, r²SCAN+rVV10's energy from the gas was off by 0.38 eV on average (70% of their mean size), and too low in 16. Against seven measured activation energies of eliminations from silanes, halodisilanes and germanes in the gas, r²SCAN+rVV10 with zero-point terms was off by 0.18 eV on average (8%), and missed our mark on the changes between like reactions (0.28 eV off, or about 100% of their mean size). On those molecules ωB97M-V (7%) and CCSD(T) (5%) met our marks. The highest step of one atom's removal didn't predict the measured activation energies of eight whole etches of Si and SiO₂, and missed our mark. Three of those, all by halogens or their atoms, had a stage for which no path to a stable product was found, and the other five were off by 0.8 eV on average (about 80%). These checks, and any counts of repeated searches, are from calculations in our DFT code, another code. The quickest 26 of 28 steps that were searched afresh in both codes had the same sort of outcome, though in one a search found only a part of the path. Their r²SCAN+rVV10 barriers and other energies differed by a mean 0.018 eV (under 2%), and by at most 0.05 eV but for two reaction energies (0.13 and 0.28 eV), whose searches probably found different products. The other 2 weren't compared. RPBE has no dispersion term, so can put a state that dispersion binds, as it does a large adsorbed molecule, far too high. The methods' agreement is therefore also counted without it."], "members": [{"member": "HI", "note": "Its own record lists a doubt.", "r²SCAN+rVV10": -0.23, "HSE06-D3(BJ)": -0.3, "rev-vdW-DF2": -0.22, "RPBE": 0.11}, {"member": "I₂", "note": "Its own record lists a doubt.", "r²SCAN+rVV10": -0.34, "HSE06-D3(BJ)": -0.44, "rev-vdW-DF2": -0.38, "RPBE": 0.07}], "agreement": {"margin": 0.03, "all methods but RPBE": {"on_each_member's_sign": {"agree": 2, "disagree": 0}, "on_each_pair's_order": {"agree": 1, "disagree": 0}}, "all methods": {"on_each_member's_sign": {"agree": 0, "disagree": 2}, "on_each_pair's_order": {"agree": 1, "disagree": 0}}, "HSE06-D3(BJ) against r²SCAN+rVV10": {"on_each_member's_sign": {"agree": 2, "disagree": 0}, "on_each_pair's_order": {"agree": 1, "disagree": 0}, "mean_difference": -0.085, "mean_absolute_difference_as_percent_of_the_mean_size": 29.8, "mean_absolute_difference_in_changes_between_members_as_percent_of_their_mean_size": 27.3}, "rev-vdW-DF2 against r²SCAN+rVV10": {"on_each_member's_sign": {"agree": 2, "disagree": 0}, "on_each_pair's_order": {"agree": 1, "disagree": 0}, "mean_difference": -0.015, "mean_absolute_difference_as_percent_of_the_mean_size": 8.8, "mean_absolute_difference_in_changes_between_members_as_percent_of_their_mean_size": 45.5}, "RPBE against r²SCAN+rVV10": {"on_each_member's_sign": {"agree": 0, "disagree": 2}, "on_each_pair's_order": {"agree": 1, "disagree": 0}, "mean_difference": 0.375, "mean_absolute_difference_as_percent_of_the_mean_size": 131.6, "mean_absolute_difference_in_changes_between_members_as_percent_of_their_mean_size": 63.6}}}, {"quantity": "the reaction energy, in eV", "methods_and_checks": ["Plane-wave PAW DFT on slabs in VASP 6.6.1, with no zero-point terms. A learned potential proposed the structures, r²SCAN+rVV10 converged them, and any other method is a single point on those. Where 17 saddles from the same search were set against experiments, mostly for small molecules on silicon and metals, r²SCAN+rVV10's energy from the gas was off by 0.38 eV on average (70% of their mean size), and too low in 16. Against seven measured activation energies of eliminations from silanes, halodisilanes and germanes in the gas, r²SCAN+rVV10 with zero-point terms was off by 0.18 eV on average (8%), and missed our mark on the changes between like reactions (0.28 eV off, or about 100% of their mean size). On those molecules ωB97M-V (7%) and CCSD(T) (5%) met our marks. The highest step of one atom's removal didn't predict the measured activation energies of eight whole etches of Si and SiO₂, and missed our mark. Three of those, all by halogens or their atoms, had a stage for which no path to a stable product was found, and the other five were off by 0.8 eV on average (about 80%). These checks, and any counts of repeated searches, are from calculations in our DFT code, another code. The quickest 26 of 28 steps that were searched afresh in both codes had the same sort of outcome, though in one a search found only a part of the path. Their r²SCAN+rVV10 barriers and other energies differed by a mean 0.018 eV (under 2%), and by at most 0.05 eV but for two reaction energies (0.13 and 0.28 eV), whose searches probably found different products. The other 2 weren't compared. RPBE has no dispersion term, so can put a state that dispersion binds, as it does a large adsorbed molecule, far too high. The methods' agreement is therefore also counted without it."], "members": [{"member": "HI", "note": "Its own record lists a doubt. It's to the lowest product found. The path's own is +1.08 eV in r²SCAN+rVV10.", "r²SCAN+rVV10": 0.92, "HSE06-D3(BJ)": 0.69, "rev-vdW-DF2": 0.64, "RPBE": 1.84}, {"member": "I₂", "note": "Its own record lists a doubt.", "r²SCAN+rVV10": 1.47, "HSE06-D3(BJ)": 0.92, "rev-vdW-DF2": 0.95, "RPBE": 2.98}], "agreement": {"margin": 0.03, "all methods but RPBE": {"on_each_member's_sign": {"agree": 2, "disagree": 0}, "on_each_pair's_order": {"agree": 1, "disagree": 0}}, "all methods": {"on_each_member's_sign": {"agree": 2, "disagree": 0}, "on_each_pair's_order": {"agree": 1, "disagree": 0}}, "HSE06-D3(BJ) against r²SCAN+rVV10": {"on_each_member's_sign": {"agree": 2, "disagree": 0}, "on_each_pair's_order": {"agree": 1, "disagree": 0}, "mean_difference": -0.39, "mean_absolute_difference_as_percent_of_the_mean_size": 32.6, "mean_absolute_difference_in_changes_between_members_as_percent_of_their_mean_size": 58.2}, "rev-vdW-DF2 against r²SCAN+rVV10": {"on_each_member's_sign": {"agree": 2, "disagree": 0}, "on_each_pair's_order": {"agree": 1, "disagree": 0}, "mean_difference": -0.4, "mean_absolute_difference_as_percent_of_the_mean_size": 33.5, "mean_absolute_difference_in_changes_between_members_as_percent_of_their_mean_size": 43.6}, "RPBE against r²SCAN+rVV10": {"on_each_member's_sign": {"agree": 2, "disagree": 0}, "on_each_pair's_order": {"agree": 1, "disagree": 0}, "mean_difference": 1.22, "mean_absolute_difference_as_percent_of_the_mean_size": 101.7, "mean_absolute_difference_in_changes_between_members_as_percent_of_their_mean_size": 107.3}}}]}